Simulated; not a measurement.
{"reaction": "[NbO(OH)₃(H₂O)₂] + NH₂OH ⇌ [NbO(NH₂OH)(OH)₃(H₂O)] + H₂O", "what": "Exchange of hydroxide, oxide or water for NH₂OH, to give Nb(V) with 1 × hydroxylamine, at a net charge of 0", "ligand": {"name": "hydroxylamine", "as_a_neutral_molecule": "NH₂OH", "SMILES_without_its_movable_protons,_and_with_its_donors_numbered": "[NH2:1][O-:2]"}, "about": "An equilibrium in water at 25 °C and infinite dilution, of the sort that decides what wet etches, cleans and polishes dissolve and keep in solution. A complex here has one central atom, and is given in its lowest form found, with whatever number of bound waters that has. Ions and ligands are crossed to fill series, so many of these species would really precipitate, polymerise or react further, or form too slowly to be seen, and none of that is considered.", "series": ["Exchange of hydroxide, oxide or water for NH₂OH, to give M(V) with 1 × hydroxylamine, at a net charge of 0", "Exchange of hydroxide, oxide or water for L, with a charge of 0, to give Nb(V) with 1 × L, at a net charge of 0", "Exchange of hydroxide, oxide or water for NH₂OH, to give Nb(V) with n × hydroxylamine, at a net charge of 0", "Exchange of hydroxide, oxide or water for NH₂OH, to give Nb(V) with 1 × hydroxylamine, at a net charge of q"], "method": {"solvent": "There are two models of the water, both inside a continuum. The fuller one gives each solute 12 explicit outer waters, beyond any that are bound to its centre. The other has no outer waters. The continuum has no hydrogen bonds, and hydrates small or highly charged ions too weakly, so without outer waters a reaction that neutralises charge is often too favourable by many powers of ten.", "structures": "The learned potential OrbMol-v2, with a cheap continuum and corrections from DFT, searched the number of bound waters, the donors, the protons' places, the shape and the conformation. The lowest forms were then relaxed in B3LYP-D4 by PySCF, in C-PCM water with SMD's radii, with def2-SVP on H to F, def2-TZVP on heavier atoms (less the main groups' f functions), and diffuse functions on N, chalcogens and halogens. They were ranked by their free energy in ωB97M-V, the main method, less 8 kJ/mol for each bound water, which is our estimate of its gain from outer waters. The lowest was given outer waters, as were any close second and any likely form with one or two more bound waters, which may last only among outer ones. The lowest of those was then taken, by that method and the potential's vibrations, or by DFT's own where those were in doubt. It's used in every method. The model with no outer waters uses the form from which that cluster was begun, which needn't be its own lowest. Except under its clusters, a species is described below as it is with no outer waters.", "outer_waters": "The learned potential searched about 250 arrangements of the outer waters on that form, and B3LYP-D4 relaxed the whole of the likeliest cluster in which the solute keeps its protons and ligands. Its vibrations are from one-sided differences of DFT's forces, less the potential's estimate of their anharmonic error. A solute X has the chemical potential of X(H₂O)₁₂, less that of (H₂O)₁₂ at a twelfth of the liquid's concentration. One minimum so stands for the liquid's many arrangements. Bound waters may come off as it relaxes, which leaves more than 12 outer ones, and those further ones are subtracted at water's own chemical potential. The solute's conformation isn't searched again among the waters, so it may keep an inner hydrogen bond that they would really open. A free ligand, or an ion with only water's ligands, usually has the mean of two or three independent searches. Any CCSD(T) value with outer waters is ωB97M-V's, plus what CCSD(T) changes in the reaction without them, in which each proton is for this counted as H₃O⁺ less H₂O. There is none if a species has another form among the waters.", "free_energies": "All methods share the terms for nuclear motion: a rigid rotor with B3LYP-D4's unscaled harmonic vibrations, from differences of its forces, with Grimme's free-rotor entropy for modes under about 100 cm⁻¹. Small imaginary wavenumbers, which waters' nearly free turns often give, count as real. The terms include the spin's multiplicity and the symmetry number, which for a complex and its clusters is that of its donors on the nearest ideal polyhedron, halved if it's chiral and its ligand isn't. A linear complex has the whole molecule's, if that is larger. Other forms, conformers and orbital degeneracy aren't counted. Solutes are at 1 mol/L, and water is the pure liquid.", "stand_ins": "So it searched again, with a closed-shell element standing in for the centre, for the outer waters of [NbO(OH)₃(H₂O)₂], and for the outer waters of [NbO(NH₂OH)(OH)₃(H₂O)]. DFT relaxed both results with the real element, and the second was taken if it was clearly lower or a new form.", "energies": "Final energies are single points by PySCF, in the def2-TZVPD basis with density fitting, in SMD's continuum of water at 25 °C, with SMD18's radii for Br and I and at least 2 Å for each metal. Elements past Kr have def2's scalar-relativistic core potentials, and there is no other relativity, no spin–orbit coupling and no counterpoise correction. The second continuum is C-PCM, with 1.2 times the van der Waals radii (1.32 Å for H, and at least 2.4 Å for metals) and no surface tensions. The values in a vacuum are on the same structures. There most ions with two or more negative charges don't bind their last electrons, which only the basis holds in. CCSD(T) is a composite estimate of its basis limit in a vacuum, with ωB97M-V's solvation energy added: Hartree–Fock in quadruple zeta, MP2's correlation extrapolated from triple and quadruple zeta (both by PySCF), and Psi4's DLPNO-CCSD(T) less its local MP2 in triple zeta, with its normal cut-offs, but for a tight one on pairs and looser ones on triples. The bases are jun-cc-pV(n+d)Z for H, B to F and Al to Cl, cc-pwCVnZ for the d block, and aug-cc-pwCVnZ less its highest diffuse shell for the heavier p block, with core potentials from Cu on. The d block's outer cores and the heavier p block's d shells are correlated, and other cores are frozen. On 14 small reactions of ours, the local approximation was 0.014 eV (0.6% of their mean size) from canonical CCSD(T) on average, and at most 0.04 eV (3%), and bound every complex a little too weakly. The local approximation can err more for a metal's oxo ions than for other species. On seven such reactions it was within 0.04 eV of canonical CCSD(T) for four, and off by 1.0, 2.2 and 2.3 powers of ten for the rest, the last being for HMnO₄'s pKa with no outer waters, which it puts at −2.0 against the canonical −4.3 (about 50% off).", "water": "With outer waters, a water molecule's chemical potential is the step from (H₂O)₁₂ to (H₂O)₁₃, by the means of about 16 searches of each. Without them, it's that of one molecule in the continuum, at 55.34 mol/L.", "properties": "Charges, spins and Wiberg's bond orders are of ωB97M-V's orbitals in SMD, in intrinsic atomic orbitals that are built on the free atoms' Hartree–Fock orbitals. The frontier levels are that calculation's too, where the lowest empty one is often a diffuse state, and the dipole is about the centre of mass.", "tests": "Of 464 species that were searched again with twice the starts, 13 came out over 14 kJ/mol lower with outer waters, which is 2.5 powers of ten in a constant, and 13 as much higher. The largest fall was 25 kJ/mol. Of 925 searches of outer waters on ions that had several, 1 ended over 25 kJ/mol above their middle one, or the lower of two. Such a stray is left out, but wouldn't be noticed in a complex with a ligand, which nearly always has only one. In 189 reactions with no outer waters, ωB97M-V/def2-QZVPPD was 2.9 kJ/mol from the main method on average (4.2% of their free energies' mean size). In 189 reactions with no outer waters, ωB97M-V by Psi4 was 0.9 kJ/mol from the main method on average (1.3% of their free energies' mean size).", "runs": "The runs below include those on rival forms, whose warnings needn't apply to the forms that are used."}, "results": [{"model": "with 12 outer waters", "equation": "[NbO(OH)₃(H₂O)₂] + NH₂OH ⇌ [NbO(NH₂OH)(OH)₃(H₂O)] + H₂O", "known_error": "We found too few measured constants of this sort to check it. As a rough guide, this is the check of our binding constants. Against 553 binding constants that were measured, or follow from measured constants, ωB97M-V's values with 12 outer waters were 2.5 powers of ten off on average (50% of their mean size), with a mean error of +1.8.", "scatter": "Independent searches of one solute's outer waters scatter by about 6 kJ/mol, which here is a standard deviation of about 1.4 in the value.", "log₁₀ K of exchange": {"ωB97M-V": 4.3, "PBE0-D3(BJ)": 5.1, "r²SCAN-D4": 5.1, "CCSD(T)": 4.3}, "agreement": "The 4 methods agree in sign, and span 0.8, or 19% of ωB97M-V's value. They share the structures and the model of the water, whose errors aren't in that spread."}, {"model": "with no outer waters", "equation": "[NbO(OH)₃(H₂O)₂] + NH₂OH ⇌ [NbO(NH₂OH)(OH)₃(H₂O)] + H₂O", "known_error": "We found too few measured constants of this sort to check it. As a rough guide, this is the check of our binding constants. Against 553 binding constants that were measured, or follow from measured constants, ωB97M-V's values with no outer waters were 9.3 powers of ten off on average (185% of their mean size), with a mean error of +9.3.", "log₁₀ K of exchange": {"ωB97M-V": 2.7, "PBE0-D3(BJ)": 4.0, "r²SCAN-D4": 4.2, "LC-ωPBE-D3(BJ)": 3.6, "CCSD(T)": 2.7}, "agreement": "The 5 methods agree in sign, and span 1.5, or 56% of ωB97M-V's value. They share the structures and the model of the water, whose errors aren't in that spread.", "in_another_continuum": {"ωB97M-V in C-PCM": 2.2}}], "free_energy's_parts_kJ_per_mol": {"ωB97M-V energy in a vacuum": 14.2, "ωB97M-V SMD solvation": -54.1, "B3LYP-D4 nuclear motion, with spin and symmetry": 24.5, "total with no outer waters": -15.4, "ωB97M-V change to the model with outer waters": -9.2, "total with 12 outer waters": -24.6}, "second_search": {"about": "The species were searched again, with twice the starts and other random numbers, and their outer waters once more. The record's other values are the first search's.", "equation": "[NbO(OH)₃(H₂O)₂] + NH₂OH ⇌ [NbO(NH₂OH)(OH)₃(H₂O)] + H₂O", "ωB97M-V's log₁₀ K of exchange": {"with 12 outer waters": 3.1, "with no outer waters": 3.0}, "ωB97M-V_free_energy_above_the_first_search's_form_with_no_outer_waters_kJ_per_mol": {"[NbO(OH)₃(H₂O)₂]": 0.4, "NH₂OH": 0.0, "[NbO(NH₂OH)(OH)₃(H₂O)]": -1.1}}, "species": [{"species": "[NbO(OH)₃(H₂O)₂]", "spin": "singlet", "coordination_number": 6, "shape": "distorted octahedral", "opposite_each_other": ["H₂O and O", "H₂O and OH"], "bonds_to_the_centre": [{"donor": "O", "B3LYP-D4_lengths_Å": [1.738], "ωB97M-V_bond_orders": [1.81]}, {"donor": "OH", "B3LYP-D4_lengths_Å": [1.953, 1.971, 1.981], "ωB97M-V_bond_orders": [0.82, 0.78, 0.74]}, {"donor": "H₂O", "B3LYP-D4_lengths_Å": [2.306, 2.452], "ωB97M-V_bond_orders": [0.26, 0.17]}], "ωB97M-V_charges_e": {"Nb": 1.81, "OH, on average": -0.46, "O": -0.71, "H₂O, on average": 0.14}, "most_positive_proton": {"on": "O", "ωB97M-V_charge_e": 0.436, "B3LYP-D4_bond_length_Å": 0.971}, "ωB97M-V_levels_eV": {"highest filled": -10.739, "lowest empty": 0.61}, "ωB97M-V_dipole_D": 14.26, "ωB97M-V_SMD_solvation_energy_kJ_per_mol": -180.0, "CCSD_T1_diagnostic": 0.0206, "B3LYP-D4_zero_point_energy_kJ_per_mol": 235.9, "symmetry_number": 1, "searched": {"relaxations by the learned potential": 264, "constitutions ranked by DFT": 18, "forms that DFT began to relax": 6}, "other_forms": [{"form": "[NbO(OH)₃(H₂O)]", "spin": "singlet", "shape": "trigonal bipyramidal", "donors": {"O": 1, "OH": 3, "H₂O": 1}, "free_energy_above_it_with_no_outer_waters_kJ_per_mol": {"ωB97M-V": -0.7, "PBE0-D3(BJ)": -6.0, "r²SCAN-D4": 1.4, "LC-ωPBE-D3(BJ)": -3.2}}, {"form": "[NbO(OH)₃]", "spin": "singlet", "shape": "tetrahedral", "donors": {"OH": 3, "O": 1}, "free_energy_above_it_with_no_outer_waters_kJ_per_mol": {"ωB97M-V": -1.9, "PBE0-D3(BJ)": -12.2, "r²SCAN-D4": 1.2, "LC-ωPBE-D3(BJ)": -9.0}}], "forms_compared_with_outer_waters": {"about": "Each is from its own search, and as DFT left it. Their free energies are by ωB97M-V and the learned potential's vibrations, and are unsure by about 10 kJ/mol. ", "forms": [{"form": "[NbO(OH)₃(H₂O)₂]", "spin": "singlet", "shape": "octahedral", "donors": {"OH": 3, "O": 1, "H₂O": 2}, "free_energy_kJ_per_mol": 0}, {"form": "[NbO(OH)₃(H₂O)]", "spin": "singlet", "shape": "trigonal bipyramidal", "donors": {"OH": 3, "O": 1, "H₂O": 1}, "free_energy_kJ_per_mol": 29}]}, "its_clusters_with_outer_waters": [{"hydrogen_bonds_given_to_the_outer_waters": 7, "hydrogen_bonds_taken_from_them": 5, "ωB97M-V_charge_on_them_e": 0.13, "B3LYP-D4_bonds_to_the_centre_Å": {"O": [1.759], "OH": [1.932, 1.984, 1.989], "H₂O": [2.206, 2.498]}, "ωB97M-V_chemical_potential_less_that_with_no_outer_waters_kJ_per_mol": -8.4}, {"hydrogen_bonds_given_to_the_outer_waters": 7, "hydrogen_bonds_taken_from_them": 6, "ωB97M-V_charge_on_them_e": 0.07, "B3LYP-D4_bonds_to_the_centre_Å": {"O": [1.76], "OH": [1.939, 1.961, 2.013], "H₂O": [2.227, 2.421]}, "ωB97M-V_chemical_potential_less_that_with_no_outer_waters_kJ_per_mol": 0.2}]}, {"species": "NH₂OH", "spin": "singlet", "the_ligands'_movable_protons_are_on": {"O on N": 1}, "most_positive_proton": {"on": "O", "ωB97M-V_charge_e": 0.421, "B3LYP-D4_bond_length_Å": 0.969}, "ωB97M-V_most_negative_donor's_charge_e": -0.55, "ωB97M-V_levels_eV": {"highest filled": -10.035, "lowest empty": 1.509}, "ωB97M-V_dipole_D": 0.78, "ωB97M-V_SMD_solvation_energy_kJ_per_mol": -21.9, "CCSD_T1_diagnostic": 0.0104, "B3LYP-D4_zero_point_energy_kJ_per_mol": 104.1, "symmetry_number": 1, "searched": {"relaxations by the learned potential": 132, "constitutions ranked by DFT": 2, "forms that DFT began to relax": 3}, "its_clusters_with_outer_waters": [{"hydrogen_bonds_given_to_the_outer_waters": 2, "hydrogen_bonds_taken_from_them": 2, "ωB97M-V_charge_on_them_e": -0.06, "ωB97M-V_chemical_potential_less_that_with_no_outer_waters_kJ_per_mol": 6.5}, {"hydrogen_bonds_given_to_the_outer_waters": 2, "hydrogen_bonds_taken_from_them": 2, "ωB97M-V_charge_on_them_e": -0.05, "ωB97M-V_chemical_potential_less_that_with_no_outer_waters_kJ_per_mol": 9.8}, {"hydrogen_bonds_given_to_the_outer_waters": 1, "hydrogen_bonds_taken_from_them": 2, "ωB97M-V_charge_on_them_e": -0.06, "ωB97M-V_chemical_potential_less_that_with_no_outer_waters_kJ_per_mol": 15.2}]}, {"species": "[NbO(NH₂OH)(OH)₃(H₂O)]", "spin": "singlet", "coordination_number": 6, "shape": "distorted octahedral", "opposite_each_other": ["H₂O and O", "O on N of NH₂OH and OH", "OH and OH"], "bonds_to_the_centre": [{"donor": "O on N of NH₂OH", "B3LYP-D4_lengths_Å": [2.153], "ωB97M-V_bond_orders": [0.45]}, {"donor": "O", "B3LYP-D4_lengths_Å": [1.745], "ωB97M-V_bond_orders": [1.77]}, {"donor": "OH", "B3LYP-D4_lengths_Å": [1.967, 1.973, 2.018], "ωB97M-V_bond_orders": [0.79, 0.78, 0.66]}, {"donor": "H₂O", "B3LYP-D4_lengths_Å": [2.514], "ωB97M-V_bond_orders": [0.15]}], "ωB97M-V_charges_e": {"Nb": 1.79, "NH₂OH": 0.25, "O": -0.73, "H₂O": 0.1, "OH, on average": -0.47}, "the_ligands'_movable_protons_are_on": {"amine N": 1}, "most_positive_proton": {"on": "O", "ωB97M-V_charge_e": 0.426, "B3LYP-D4_bond_length_Å": 0.971}, "ωB97M-V_levels_eV": {"highest filled": -10.55, "lowest empty": 0.66}, "ωB97M-V_dipole_D": 17.6, "ωB97M-V_SMD_solvation_energy_kJ_per_mol": -225.2, "CCSD_T1_diagnostic": 0.0202, "B3LYP-D4_zero_point_energy_kJ_per_mol": 287.8, "symmetry_number": 1, "searched": {"relaxations by the learned potential": 528, "constitutions ranked by DFT": 81, "forms that DFT began to relax": 13}, "other_forms": [{"form": "[NbO(NH₂O)(OH)₂(H₂O)₂]", "spin": "singlet", "shape": "pentagonal bipyramidal", "donors": {"amine N of NH₂O": 1, "O on N of NH₂O": 1, "OH": 2, "H₂O": 2, "O": 1}, "free_energy_above_it_with_no_outer_waters_kJ_per_mol": {"ωB97M-V": -4.7, "PBE0-D3(BJ)": -2.0, "r²SCAN-D4": -3.8, "LC-ωPBE-D3(BJ)": -3.1}}, {"form": "[NbO(NH₂O)(OH)₂]", "spin": "singlet", "shape": "trigonal bipyramidal", "donors": {"amine N of NH₂O": 1, "O on N of NH₂O": 1, "OH": 2, "O": 1}, "free_energy_above_it_with_no_outer_waters_kJ_per_mol": {"ωB97M-V": -8.4, "PBE0-D3(BJ)": -14.7, "r²SCAN-D4": -2.4, "LC-ωPBE-D3(BJ)": -13.3}}], "B3LYP-D4_harmonic_wavenumbers_cm⁻¹": "64 110 120 129 148 171 185 202 228 236 245 263 280 308 323 334 378 394 425 463 506 530 565 629 637 671 908 1067 1206 1210 1470 1576 1582 1599 3099 3400 3460 3758 3795 3804 3809 3835", "B3LYP-D4_atoms_Å": "Nb 0.000 0.000 0.000; N 0.458 1.080 -2.850; O 0.696 1.364 -1.515; H 0.040 1.892 -3.327; H -0.204 0.266 -2.891; O 1.346 -1.108 0.064; O -1.980 1.541 -0.158; O -1.206 -0.847 1.303; O -0.988 -0.739 -1.598; O 0.655 1.460 1.155; H 1.333 0.834 -3.338; H 0.188 2.308 1.195; H -1.852 2.232 -0.828; H -1.911 -0.464 -1.710; H -2.192 2.022 0.658; H -2.107 -0.513 1.435", "forms_compared_with_outer_waters": {"about": "Each is from its own search, and as DFT left it. Their free energies are by ωB97M-V and the learned potential's vibrations, and are unsure by about 10 kJ/mol. ", "forms": [{"form": "[NbO(NH₂OH)(OH)₃(H₂O)]", "spin": "singlet", "shape": "octahedral", "donors": {"O on N of NH₂OH": 1, "O": 1, "H₂O": 1, "OH": 3}, "the_ligands'_movable_protons_are_on": {"amine N": 1}, "free_energy_kJ_per_mol": 0}, {"form": "[NbO(NH₂O)(OH)₂(H₂O)₂]", "spin": "singlet", "shape": "pentagonal bipyramidal", "donors": {"amine N of NH₂O": 1, "O on N of NH₂O": 1, "OH": 2, "H₂O": 2, "O": 1}, "free_energy_kJ_per_mol": 2}]}, "its_clusters_with_outer_waters": [{"hydrogen_bonds_given_to_the_outer_waters": 5, "hydrogen_bonds_taken_from_them": 6, "ωB97M-V_charge_on_them_e": -0.07, "B3LYP-D4_bonds_to_the_centre_Å": {"O on N of NH₂OH": [2.189], "O": [1.764], "OH": [1.948, 1.949, 2.04], "H₂O": [2.381]}, "ωB97M-V_chemical_potential_less_that_with_no_outer_waters_kJ_per_mol": -11.8}], "the_first_cluster's_B3LYP-D4_atoms_Å": "Nb 0.000 0.000 0.000; N 0.323 1.747 -2.550; O 0.387 1.815 -1.160; H -0.144 2.583 -2.928; H -0.228 0.901 -2.808; O 1.463 -0.873 -0.455; O -2.092 1.074 0.371; O -0.881 -1.316 1.134; O -0.998 -0.461 -1.718; O 0.607 1.190 1.419; H 1.300 1.683 -2.945; H 0.047 1.887 1.854; H -2.182 1.998 0.064; H -1.915 -0.152 -1.766; H -2.893 0.562 0.114; H -0.835 -2.296 0.974; O 3.084 2.318 1.117; H 2.177 1.938 1.243; H 2.931 3.214 0.781; O -0.924 -3.958 0.542; H -1.740 -3.837 0.010; H -0.191 -3.924 -0.117; O -1.138 -2.807 -2.912; H -1.235 -2.718 -3.871; H -1.039 -1.879 -2.551; O 1.085 -3.523 -1.357; H 0.409 -3.370 -2.053; H 1.309 -2.616 -1.051; O -1.344 3.667 -0.193; H -0.629 3.117 -0.604; H -1.563 4.360 -0.832; O 3.001 1.629 -3.253; H 3.358 1.227 -2.414; H 3.242 1.007 -3.956; O -3.134 -3.170 -1.064; H -2.542 -3.108 -1.853; H -3.822 -3.809 -1.304; O -4.102 -0.715 -0.173; H -3.785 -1.575 -0.542; H -4.925 -0.513 -0.641; O -0.931 3.128 2.548; H -1.695 2.608 2.894; H -1.215 3.475 1.678; O 3.795 0.536 -0.903; H 3.027 -0.065 -0.768; H 3.651 1.228 -0.214; O -2.938 1.572 3.658; H -3.818 1.976 3.625; H -3.050 0.679 3.239; O -3.181 -0.935 2.537; H -3.770 -0.856 1.762; H -2.299 -1.077 2.107"}], "run_times": ["a search by a learned potential (OrbMol-v2, with a cheap continuum), with single points by B3LYP-D4 in C-PCM water in PySCF, 4 runs (3 to 19 atoms): 18 to 298 s each on 8 vCPUs (AMD EPYC).", "relaxation of the likeliest forms by B3LYP-D4 in C-PCM water, in PySCF, 7 runs (14 to 16 atoms): 91 to 583 s each on 8 vCPUs (AMD EPYC, Intel Xeon).", "a search by a learned potential (OrbMol-v2, with a cheap continuum), with single points and forces by B3LYP-D4 in C-PCM water in PySCF, 3 runs (17 to 19 atoms): 160 to 598 s each on 8 vCPUs (AMD EPYC, Intel Xeon).", "relaxation of the likeliest forms by B3LYP-D4 in C-PCM water, in PySCF, 3 runs (3 to 5 atoms): 17 to 33 s each on 4 vCPUs (AMD EPYC).", "vibrations by B3LYP-D4 in C-PCM water, in PySCF, 9 runs (3 to 11 atoms): 5 to 382 s each on 4 vCPUs (AMD EPYC, Intel Xeon).", "def2-TZVPD single points in PySCF, in four functionals in SMD water, and in ωB97M-V also in C-PCM and a vacuum, 28 runs (3 to 16 atoms): 11 to 562 s each on 4 vCPUs (AMD EPYC, Intel Xeon).", "vibrations by B3LYP-D4 in C-PCM water, in PySCF, 6 runs (14 to 16 atoms): 146 to 192 s each on 16 vCPUs (AMD EPYC).", "a search for forms with more bound waters by a learned potential (OrbMol-v2, with a cheap continuum), with single points by B3LYP-D4 in C-PCM water in PySCF, 3 runs (17 to 19 atoms): 49 to 66 s each on 8 vCPUs (AMD EPYC).", "a search of outer waters by a learned potential (OrbMol-v2, with a cheap continuum), 14 runs (41 to 52 atoms): 322 to 1,415 s each on 32 vCPUs (AMD EPYC, Intel Xeon).", "relaxation with outer waters by B3LYP-D4 in C-PCM water, in PySCF, 24 runs (41 to 52 atoms): 398 to 1,716 s each on 16 vCPUs (AMD EPYC, Intel Xeon).", "a search of outer waters by a learned potential (OrbMol-v2, with a cheap continuum), with a closed-shell stand-in for the centre, 10 runs (44 to 52 atoms): 768 to 1,597 s each on 32 vCPUs (AMD EPYC, Intel Xeon).", "def2-TZVPD single points in PySCF, in three functionals in SMD water, 10 runs (44 to 52 atoms): 577 to 1,258 s each on 16 vCPUs (AMD EPYC, Intel Xeon).", "vibrations with outer waters by B3LYP-D4 in C-PCM water, in PySCF, 14 runs (41 to 52 atoms): 777 to 2,411 s each on 32 vCPUs (AMD EPYC, Intel Xeon).", "def2-TZVPD single points in PySCF, in three functionals in SMD water, 4 runs (41 atoms): 702 to 901 s each on 8 vCPUs (AMD EPYC, Intel Xeon).", "a search by a learned potential (OrbMol-v2, with a cheap continuum), with single points by B3LYP-D4 in C-PCM water in PySCF, 3 runs (5 to 19 atoms): 31 to 267 s each on 16 vCPUs (AMD EPYC).", "a search by a learned potential (OrbMol-v2, with a cheap continuum), with single points and forces by B3LYP-D4 in C-PCM water in PySCF, 3 runs (17 to 19 atoms): 234 to 402 s each on 16 vCPUs (AMD EPYC)."]}